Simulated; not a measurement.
{"formula": "Co2SnTa4Se12", "space_group": "C2/m", "property": "plasma frequency and Fermi velocity", "method": {"name": "r²SCAN+rVV10", "program": "The DFT code and BoltzTraP2 26.3.1", "known_error": "In our tests on 28 metals, its plasma frequencies missed the measured ones by 13% in the median and were mostly too high, most of all in the magnets Fe and FeSn, at 1.7 and 2.6 times the measured."}, "notes": ["The sums over the Fermi surface are at 300 K, without spin–orbit coupling. The plasma frequency is Drude's, unscreened. All electrons are taken to have one mean free path λ, which isn't calculated. Correlations that make electrons heavier are left out."], "caution": "Some of these results are doubtful; see the notes after them.", "structure": {"cell": {"a": 13.168, "b": 3.383, "c": 19.933, "beta": 106.99}, "sites": [["Co", "4i", 0.2386, 0, 0.292], ["Sn", "2a", 0, 0, 0], ["Ta", "4i", 0.2525, 0, 0.5903], ["Ta", "4i", 0.3596, 0, 0.8328], ["Se", "4i", 0.0163, 0, 0.8632], ["Se", "4i", 0.1325, 0, 0.4545], ["Se", "4i", 0.1738, 0, 0.7529], ["Se", "4i", 0.2106, 0, 0.0917], ["Se", "4i", 0.3827, 0, 0.3959], ["Se", "4i", 0.391, 0, 0.7081]], "relaxed_in": "r²SCAN+rVV10", "starting_structure": "a calculated one from the Open Quantum Materials Database"}, "values": {"plasma_frequency_eV": 1.12, "rms_fermi_velocity_1e5_m_per_s": 3.05, "resistivity_times_mean_free_path_1e-16_ohm_m2": 143, "lowest_plasma_frequency_eV": 0.26, "highest_plasma_frequency_eV": 1.9, "resistivity_times_mean_free_path_along_best_axis_1e-16_ohm_m2": 52.3, "resistivity_times_mean_free_path_along_worst_axis_1e-16_ohm_m2": null}, "ground_state": {"method": "r²SCAN+rVV10", "program": "dft", "energy_above_hull_meV_per_atom": 25, "magnetic_order": "none"}, "notes_on_the_results": {"notes": ["The plasma frequency is 1.90 eV along b, 0.30 at 10° from [10−1] and 0.26 at 14° from [101], with a root mean square of 1.12. On their own k-mesh, these sums have 0.11 states per eV and atom at the Fermi level.", "The resistivity times λ is 52.3 × 10⁻¹⁶ Ω m² along b, 924 at 23° from a and 1400 along [101], with a harmonic mean of 143. A product of over 999 isn't given as a value, since it is only rough, and the k-mesh's noise can make it far too low.", "A check of the slopes at some points suggests that the interpolation makes the plasma frequency about 3% too low.", "Its free electrons move almost only along one direction. Such a metal often opens a gap by a Peierls distortion, which needs a larger cell or less symmetry than the relaxation allows.", "In this method it has few carriers, whose number rests on a slight overlap of the bands, so these figures are only rough.", "The remaining notes are on the crystal's structure and ground state.", "The ground state's bands, in r²SCAN+rVV10, touch or overlap only slightly, and that functional can close a real gap."]}, "run_times": {"this_property": ["r²SCAN+rVV10 single point with band energies, 23 runs (19 atoms, 144 k-points): from 31 s (bands at 62 k-points) to 3.3 min (bands at 949 k-points) on 16 vCPUs, summing to 34 min.", "BoltzTraP2, band interpolation and Boltzmann transport, 5 runs (19 atoms, 5 bands): from 2 s (157 irreducible k-points) to 52 s (2,982 irreducible k-points) on 4 vCPUs (AMD EPYC), summing to 68 s.", "BoltzTraP2, band interpolation and Boltzmann transport (19 atoms, 5 bands, 9,494 irreducible k-points): 4.5 min on 32 vCPUs (AMD EPYC).", "Together these used 11 vCPU-hours."]}}